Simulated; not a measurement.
{"formula": "ZnTiV(PO4)3", "space_group": "Cc", "property": "refractive index and optical absorption", "method": {"name": "r²SCAN+U by independent particles, moved to HSE06's gap, without excitons, local fields, phonons or spin–orbit coupling", "program": "dft", "known_error": "We have no test on magnets, and in our tests on 54 other crystals with direct gaps over 1.2 eV, it missed the refractive index measured below the gap by 3% on average."}, "notes": ["In a magnet one shift for all transitions is crude, and those within an ion's own shell, which colour many such crystals, are missing.", "The onsets share the error of HSE06's gap. In our tests on seven magnetic oxides of Ti or V, HSE06's gap was 0.9 to 2.2 eV wider than the measured one.", "Coordinates of k are in the reciprocal axes of the conventional cell.", "The remaining notes are on the crystal's structure and ground state.", "The crystal's structure is within 0.1 Å of space group R3c.", "In our tests on oxides, the gap in r²SCAN with a U missed measured ones by 0.5 eV on average, and was about as often too wide as too narrow.", "r²SCAN+U can choose the wrong magnetic order, or give one to a crystal that really has none.", "With a U, an order of the d orbitals can distort a crystal far more than it really does."], "caution": "The crystal's structure or ground state is in some doubt; see the notes after the results.", "structure": {"cell": {"a": 14.546, "b": 8.54, "c": 8.483, "beta": 124.5}, "sites": [["Zn", "4a", 0, 0.2484, 0], ["Ti", "4a", 0.1471, 0.2502, 0.857], ["V", "4a", 0.3618, 0.2479, 0.6433], ["P", "4a", 0.1075, 0.3984, 0.4582], ["P", "4a", 0.2533, 0.0444, 0.2479], ["P", "4a", 0.4013, 0.3964, 0.0458], ["O", "4a", 0.0188, 0.326, 0.2625], ["O", "4a", 0.0878, 0.4221, 0.9454], ["O", "4a", 0.0973, 0.3431, 0.6213], ["O", "4a", 0.1591, 0.1488, 0.088], ["O", "4a", 0.1949, 0.0608, 0.8143], ["O", "4a", 0.2193, 0.355, 0.5003], ["O", "4a", 0.2865, 0.3482, 0.002], ["O", "4a", 0.3074, 0.0542, 0.6746], ["O", "4a", 0.3446, 0.1489, 0.4075], ["O", "4a", 0.414, 0.339, 0.8928], ["O", "4a", 0.4191, 0.4248, 0.5619], ["O", "4a", 0.4876, 0.3225, 0.2447]], "relaxed_in": "r²SCAN+U (U = 1.4 eV on Ti and 1 eV on V)", "starting_structure": "a calculated one from the Materials Project"}, "values": {"refractive_index_at_long_wavelengths": 1.81, "electronic_permittivity": 3.29, "refractive_index_at_589_nm": 1.88, "refractive_index_at_589_nm_by_polarisation": {"at 52° from c": 1.84, "along b": 1.84, "at 18° from a": 1.94}, "birefringence_at_long_wavelengths": 0.067, "birefringence_at_589_nm": 0.105, "abbe_number": null, "onset_of_direct_absorption_at_1_per_μm_eV": 2.68, "onset_above_band_gap_eV": 0.1, "onset_of_direct_absorption_at_10_per_μm_eV": 2.97, "direct_absorption_at_589_nm_per_μm": 0, "efficiency_of_an_ideal_solar_cell_0.5_μm_thick_by_direct_absorption_percent": 7.2}, "ground_state": {"method": "r²SCAN+U", "program": "dft", "energy_above_hull_meV_per_atom": 16, "magnetic_order": "ferromagnetic", "kind_of_order_is_decided_in_this_method": false}, "notes_on_the_results": {"notes": ["Every transition is moved up by 1.26 eV, which makes the least direct gap 2.59 eV, as in HSE06. That is also its band gap, to within 0.02 eV.", "The transition across r²SCAN+U's least direct gap, at the zone-boundary point k = (1, 0, 0), is forbidden or nearly so: its Kane energy 2|p|²/m is under 0.01 eV. The first transition at that point whose mean Kane energy is 1 eV or more lies 2.62 eV higher.", "The polarisations' onsets lie close together: their spread, from where one reaches 1 per μm to where all do, is 0.07 eV.", "Up to 10 eV, the mean ε₂, smoothed by 0.1 eV, has peaks of 1.2 at 3.0 eV, 2.7 at 5.4 eV, 1.6 at 6.4 eV and 2.7 at 8.5 eV.", "The mean index rises by 0.0898 from 656 to 486 nm, for an Abbe number of 9.7, which doesn't count, since the crystal absorbs at or near those wavelengths.", "Sunlight (AM1.5G) offers 5.3 mA/cm² above the band gap of 2.58 eV, of which a film 500 nm thick on a mirror, with no reflection at its front, absorbs 3.4. With only the radiative loss of a perfect absorber with that gap, a film's efficiency would be 7.2%.", "The remaining notes are on the crystal's structure and ground state.", "The crystal's relaxation began in space group R3c with 36 atoms in the primitive cell, and didn't keep that symmetry.", "The magnetic order is undecided, since the lowest states are too close to rank with confidence.", "The gap depends on the order: in r²SCAN+U and on the same k-points, another state, with opposed spins and no net moment, has a gap that is 0.09 eV wider."]}, "run_times": {"this_property": ["HSE06 single point with band energies (36 atoms, 16 k-points, bands at 3 k-points, spin-polarised): 2.2 min on 16 vCPUs (AMD EPYC).", "r²SCAN+U single point with independent-particle optics (36 atoms, 128 k-points, 244 bands, k·p interpolation between the k-points, spin-polarised): 3.9 min on 16 vCPUs (AMD EPYC).", "r²SCAN+U single point with independent-particle optics (36 atoms, 128 k-points, 1 k-point for the optics, 65 empty bands, spin-polarised): 4.4 min on 16 vCPUs (AMD EPYC).", "Together these used 2.8 vCPU-hours."]}}